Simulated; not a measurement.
{"formula": "SnS", "space_group": "R3m", "property": "refractive index and optical absorption", "method": {"name": "r²SCAN+rVV10 by independent particles, moved to HSE06's gap, without excitons, local fields, phonons or spin–orbit coupling", "program": "dft", "known_error": "In our test on PbTe, whose gap spin–orbit coupling nearly closes, this method falsely made it a solar cell of 28% efficiency."}, "notes": ["Coordinates of k are in the reciprocal axes of the conventional cell.", "The remaining notes are on the crystal's structure and ground state.", "The ground state's two gaps alone don't show whether spin–orbit coupling has inverted the bands.", "With spin–orbit coupling a gap in r²SCAN+rVV10 is usually too narrow, unless the bands are inverted, so it needn't be nearer the real one than the gap without."], "caution": "Some of these results are doubtful; see the notes after them.", "values": {"refractive_index_at_long_wavelengths": 5.95, "electronic_permittivity": 35.4, "refractive_index_at_589_nm": 4.76, "refractive_index_at_589_nm_by_polarisation": {"across c": 4.8, "along c": 4.68}, "birefringence_at_long_wavelengths": 0.124, "birefringence_at_589_nm": 0.122, "abbe_number": null, "onset_of_direct_absorption_at_1_per_μm_eV": 0.28, "onset_above_band_gap_eV": 0.01, "onset_of_direct_absorption_at_10_per_μm_eV": 0.75, "direct_absorption_at_589_nm_per_μm": 46, "efficiency_of_an_ideal_solar_cell_0.5_μm_thick_by_direct_absorption_percent": 3.7}, "measured": ["Measured on SnS (Pnma): electronic permittivity 14 (single crystal, along c, 300 K, oscillator fit to polarised far-infrared reflectivity).", "Measured on SnS (Pnma): electronic permittivity 19 (single crystal, along b, 300 K, oscillator fit to polarised far-infrared reflectivity).", "Measured on SnS (orthorhombic): refractive index 3.6 (single crystal, infrared, extrapolated to zero wavelength, excluding lattice and free-carrier parts, infrared reflection)."], "structure": {"cell": {"a": 4.07, "c": 10.263}, "sites": [["Sn", "3a", 0, 0, 0], ["S", "3a", 0, 0, 0.4768]], "relaxed_in": "r²SCAN+rVV10", "starting_structure": "a calculated one from the Open Quantum Materials Database"}, "ground_state": {"method": "r²SCAN+rVV10", "program": "dft", "energy_above_hull_meV_per_atom": 88, "magnetic_order": "none"}, "notes_on_the_results": {"notes": ["Spin–orbit coupling takes much of HSE06's least direct gap, so this spectrum, which lacks it, may be far from the real one.", "Every transition is moved up by 0.04 eV, which makes the least direct gap 0.28 eV, as in HSE06. That is also its band gap, to within 0.02 eV.", "The transition across r²SCAN+rVV10's least direct gap, at a point near k = (0.48, 0.05, 0.42), is allowed: its Kane energy 2|p|²/m is 2.61 eV, as a mean over polarisations (3.1 across c and 1.6 along c).", "Up to 7 eV, the mean ε₂, smoothed by 0.1 eV, has peaks of 17 at 0.4 eV and 27 at 2.6 eV.", "Light of 589 nm lies above the direct gap, so the index there is the real part of a complex one, which we haven't tested and which can change fast with the wavelength. The mean index doesn't rise from 656 nm to 486, where it is 4.77 and 4.41, so it has no Abbe number.", "Sunlight (AM1.5G) offers 69.0 mA/cm² above the band gap of 0.27 eV, of which a film 500 nm thick on a mirror, with no reflection at its front, absorbs 69.0. With only the radiative loss of a perfect absorber with that gap, a film's efficiency would be 3.7%.", "Spin–orbit coupling, which is left out, narrows the least direct gap by 0.12 eV, and may move the onsets by as much. A solar cell's efficiency could be far from this one.", "Spin–orbit coupling may invert these bands, which would make this spectrum's edge false.", "The onsets share the error of HSE06's gap. In our tests on 27 semiconductors to which it gave under 1 eV, HSE06 missed the measured gap by 0.2 eV on average.", "The remaining notes are on the crystal's structure and ground state.", "The crystal lies 88 meV per atom above another structure of this formula, a measured one (COD 8104281) in space group Pnma.", "In r²SCAN+rVV10, a gap as narrow as this crystal's is often half the real one, or less."]}, "run_times": {"this_property": ["HSE06 single point with band energies, 4 runs (2 atoms, 7×7×7 k-mesh): from 7 s (bands at 15 k-points) to 15 s (bands at 14 k-points) on 16 vCPUs, summing to 43 s.", "r²SCAN+rVV10 single point with independent-particle optics (2 atoms, 9×9×9 k-mesh, 20 bands, k·p interpolation between the k-points): 12 s on 4 vCPUs (AMD EPYC).", "r²SCAN+rVV10 single point with independent-particle optics (2 atoms, 9×9×9 k-mesh, 1 k-point for the optics, 4 empty bands): 7 s on 4 vCPUs (AMD EPYC).", "Together these used 13 vCPU-minutes."]}}